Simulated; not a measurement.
{"formula": "TlBiS2", "space_group": "R-3m", "property": "point defect", "of": {"defect": "Bi on Tl's site"}, "method": {"name": "HSE06 supercell at one k-point, with the atoms held where r²SCAN+rVV10 left them after a search in PBEsol, and corrected for its size", "program": "VASP 6.6.1, with our DFT code for the band gap and the permittivities, and pydefect 0.10.1 for the correction"}, "notes": ["Charges from +2 to −2 were calculated, in a supercell of 48 atoms whose images lie 11.3 Å apart. There, at one mean-value k-point, away from Γ, VASP relaxed 20 defect structures with PBEsol, and then, with r²SCAN+rVV10, the best at each charge that the defect held. A relaxation stops, often at its first step in the second functional, once it is predicted to gain under 4 meV more in the first or 8 meV in the second, and that gain is counted. One that runs out of steps may have up to 50 meV left. The size correction (after Kumagai and Oba) uses a static permittivity of 63 to 101 by axis.", "Only the nearest neighbours are listed, so longer bonds may be left out.", "A shallow level's depth isn't the hybrid's own, since the model takes its mass and permittivity from the study in r²SCAN.", "The remaining notes are on the crystal's structure and ground state.", "The ground state's two gaps alone don't show whether spin–orbit coupling has inverted the bands.", "Without spin–orbit coupling, the gap in r²SCAN+rVV10 of a compound of Pb, Bi or Po can be far wider than the real one, as it is in PbTe and Bi₂Te₃.", "With spin–orbit coupling a gap in r²SCAN+rVV10 is usually too narrow, unless the bands are inverted, so it needn't be nearer the real one than the gap without."], "caution": "Some of these results are doubtful; see the notes after them.", "values": {"host_band_gap_eV": 0.83, "stable_charges": [2, 1, 0], "transition_levels": [{"charges": "+2/+1", "above_valence_band_eV": 0.83, "below_conduction_band_eV": 0.0, "kind": "shallow donor"}, {"charges": "+1/0", "above_valence_band_eV": 0.83, "below_conduction_band_eV": 0.0, "kind": "shallow donor"}]}, "structure": {"cell": {"a": 4.095, "c": 22.098}, "sites": [["Tl", "3a", 0, 0, 0], ["Bi", "3b", 0, 0, 0.5], ["S", "6c", 0, 0, 0.2376]], "relaxed_in": "r²SCAN+rVV10", "starting_structure": "a measured one from the Crystallography Open Database"}, "ground_state": {"method": "r²SCAN+rVV10", "program": "our DFT code", "energy_above_hull_meV_per_atom": 0, "magnetic_order": "none"}, "notes_on_the_results": {"notes": ["VASP then ran HSE06 on three of the defect's structures and on the perfect cell, with the atoms held. Those are the states that were stable in r²SCAN or might become so, and the hybrid hasn't tested any other charge. The valence-band top is the perfect cell's highest level, moved by r²SCAN's step from its k-point to the true top, and the gap of 0.8 eV is HSE06's by our DFT code. These values leave out spin–orbit coupling, which narrows the ground state's gap by 0.52 eV.", "As the Fermi level rises through the gap, the defect's charge goes from +2 to +1, then 0. (+2/+1) is shallow: no deeper state of its electron was found, and a hydrogen-like model with a calculated band mass of 0.2 free-electron masses binds it by under 0.01 eV. (+1/0) is shallow: no deeper state of its electron was found, and a hydrogen-like model with a calculated band mass of 0.2 free-electron masses binds it by under 0.01 eV. No negative state was found to be stable in the gap.", "Counting from the valence-band top, the study from r²SCAN+rVV10's energies, in the same gap, has (+2/+1) shallow, under 0.01 eV from the conduction-band bottom by a hydrogen-like model; (+1/0) shallow, under 0.01 eV from the conduction-band bottom by a hydrogen-like model.", "At a charge of +2, it has 6 S at 2.86 to 2.96 Å, where Tl had 6 S at 3.17 Å.", "In HSE06 some of the charge is in a band at a charge of +1, so that state is left out.", "These further numbers aren't settled. A state at a charge of +1 isn't counted, since some of the charge is in a band. If it is counted, then by HSE06's own states, at +2, +1 and 0, (+2/+1) lies 0.28 eV inside the conduction band. The energy of so spread an electron depends on the cell. At its one k-point, the perfect crystal's lowest empty level lies 0.68 eV above the conduction-band bottom, and the electron gains up to 0.10 eV by exchange with itself."], "on_the_method": {"known_error": "This sort of defect wasn't checked systematically, but donors' levels deeper than 0.1 eV were 0.3 eV from measured ones on average, and anion vacancies' 0.5 eV."}}, "run_times": {"this_property": ["Our DFT code, r²SCAN single point, 2 runs (4 atoms): 3 s (100 k-points) and 3 s (392 k-points) on 4 vCPUs (AMD EPYC).", "Our DFT code, r²SCAN single point with band energies, 2 runs (4 atoms, 256 k-points): 3 s (bands at 14 k-points) and 5 s (bands at 150 k-points) on 4 vCPUs (AMD EPYC).", "Our DFT code, HSE06 single point with band energies (4 atoms, 196 k-points, bands at 1 k-point): 44 s on 16 vCPUs (Intel Xeon).", "Our DFT code, r²SCAN single point with band energies (4 atoms, 196 k-points, bands at 4 k-points): 7 s on 4 vCPUs (Intel Xeon).", "Our DFT code, r²SCAN DFPT Γ-point phonons, permittivity and Born charges with their ground state (4 atoms, 392 k-points, further k-points of its own for the field's response): 30 s on 16 vCPUs (Intel Xeon).", "Our DFT code, r²SCAN DFPT Γ-point phonons with their ground state (4 atoms, 1,728 k-points): 38 s on 16 vCPUs (Intel Xeon).", "pydefect, finite-size charge corrections, 19 runs: 2 to 4 s each on 4 vCPUs, summing to 52 s.", "Its runs, timed or not, include those on the perfect crystal, and the semilocal search for the defect's structures."]}}